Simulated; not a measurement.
{"material": "amorphous Al₆₇Si₃₃ oxide", "family": "silicate glasses and oxynitrides", "design": {"base": "Al", "second": "Si", "second_percent": 33, "third": null, "third_percent": 0, "fourth": null, "fourth_percent": 0, "nitrogen": 0}, "nominal_atomic_percent": {"Al": 25.14, "O": 62.48, "Si": 12.38}, "method": "One cell of this glass, which learned potentials quenched from the melt and DFT then relaxed. One cell's values scatter about the glass's. Springs kept the hot anions from pairing. So fast a quench leaves more disorder than a real glass has, and the composition may really crystallise or unmix. VASP then calculated the cells in r²SCAN+rVV10 at one k-point, without spin. A cell counts as relaxed if no force is over 0.15 eV/Å. A learned potential proposes how the ions follow a strain or a field, and directions in which it slides are pinned. That can leave one cell's modulus a fifth too high. The moduli are Voigt's averages, an upper bound. Neighbours are counted within 1.32 times the cation's usual distance to its three nearest anions, and their means are over the cations. The mean bond length averages each kind of bond's median. The formation energy is from the elements' crystals and molecules, whose runs had their own cutoff and k-meshes, with no correction. The electrons' responses are plain r²SCAN's. The spectrum is of independent electrons on a finer mesh, with the empty bands raised by HSE06's shift. Tauc's line is fitted where α is 30,000 to 200,000 per cm, and no gap is given where it ends well below the cells' lowest transitions. The index is at 633 nm, from ε∞ in a finite field, with that spectrum's dispersion.", "check_against_measurements": {"summary": "Against measurements on dense films and bulk glasses of oxides and oxynitrides, this method's mean error, and its root-mean-square error in a change, were: density 1% low and 5% (45 cases); Young's modulus 18% low and 21% (29 cases); index 1% high and 3% (34 cases); dielectric constant κ 3% low and 37% (76 cases); Tauc gap 13% low and 23% (31 cases, and 1 with no value). Over amorphous materials of all sorts, they were 1% high and 2% for 50 bond lengths, and 1% high and 13% for 53 coordination numbers. No formation energy or thermal conductivity was compared.", "properties": {"density": {"bar": "met", "least_change_taken_as_resolved": "12%"}, "Young's modulus": {"bar": "missed, with an error in a change of 21% (23% among films), against a bar of 11% and 64% for predicting no change", "least_change_taken_as_resolved": "26%"}, "refractive index": {"bar": "missed, with an error in a change of 4.1% among films, against a bar of 3.5% and 19% for predicting no change", "least_change_taken_as_resolved": "7%"}, "dielectric constant κ": {"bar": "missed, with an error in a change of 37% (45% among films), against a bar of 15% and 90% for predicting no change", "least_change_taken_as_resolved": "57%"}, "Tauc gap": {"bar": "missed, with an error in a change of 23%, against a bar of 9% and 39% for predicting no change", "least_change_taken_as_resolved": "26%"}, "mean bond length": {"bar": "missed, with an error in a change of 2.7% among films, against a bar of 2% and 22% for predicting no change", "least_change_taken_as_resolved": "4%"}, "mean coordination number": {"bar": "missed, with an error in a change of 13% (15% among films), against a bar of 10% and 69% for predicting no change", "least_change_taken_as_resolved": "17%"}}}, "atoms_in_the_cell": {"Al": 24, "O": 60, "Si": 12}, "density_g_per_cm3": 2.85, "youngs_modulus_gpa": 123.776, "mean_coordination": 4.333, "mean_bond_length_angstrom": 1.751, "formation_energy_ev_per_atom": -3.096, "bulk_modulus_gpa": 83.994, "shear_modulus_gpa": 49.337, "failures": [], "structure_from_the_learned_potential": {"cubic_cell_side_angstrom": 10.43, "positions_angstrom": {"Al": [[2.01, 2.083, 10.166], [9.401, 8.373, 2.673], [0.956, 5.435, 9.699], [5.871, 8.102, 6.831], [1.654, 7.275, 1.18], [4.982, 10.206, 4.376], [10.045, 10.357, 5.83], [8.263, 3.209, 2.152], [2.805, 8.124, 6.178], [0.591, 4.056, 3.63], [3.343, 5.037, 4.208], [1.923, 0.895, 4.0], [9.014, 1.029, 0.664], [0.227, 5.333, 6.648], [4.613, 8.747, 0.729], [6.801, 8.326, 2.116], [1.795, 0.541, 7.236], [8.903, 1.127, 8.061], [4.88, 5.829, 7.837], [8.666, 6.416, 0.38], [7.417, 9.21, 9.632], [2.65, 9.411, 9.255], [3.353, 4.489, 10.405], [8.121, 6.428, 8.211]], "O": [[7.192, 5.35, 0.546], [1.498, 8.982, 0.255], [8.239, 1.374, 2.274], [0.009, 6.394, 0.43], [9.343, 8.919, 6.472], [6.849, 3.887, 2.849], [0.92, 5.979, 8.081], [5.538, 7.172, 1.28], [0.412, 1.146, 0.372], [2.336, 9.233, 7.478], [8.747, 5.111, 9.21], [6.402, 9.339, 8.167], [9.669, 9.665, 1.382], [6.458, 6.604, 7.778], [5.364, 8.82, 3.153], [9.522, 7.529, 4.327], [3.52, 8.872, 4.67], [3.958, 10.349, 1.024], [1.61, 3.794, 9.969], [1.786, 5.417, 3.288], [4.847, 4.159, 7.38], [4.258, 3.68, 3.689], [6.459, 9.312, 0.657], [3.203, 7.947, 2.008], [1.543, 7.214, 5.363], [9.027, 6.354, 6.695], [0.513, 3.596, 6.686], [4.008, 8.45, 9.59], [2.654, 1.944, 6.613], [8.258, 7.321, 1.847], [5.284, 2.071, 1.844], [8.261, 7.65, 9.492], [4.735, 5.619, 9.618], [6.415, 0.776, 4.139], [9.175, 0.678, 4.552], [5.267, 1.458, 7.893], [4.288, 6.458, 4.005], [6.521, 3.393, 9.187], [7.92, 9.324, 3.172], [10.412, 5.287, 4.808], [2.426, 6.006, 0.225], [1.332, 0.027, 5.395], [1.356, 0.029, 2.611], [0.004, 0.688, 7.392], [1.467, 2.658, 4.362], [7.095, 7.844, 5.575], [3.695, 0.832, 3.553], [8.404, 0.276, 9.587], [2.696, 2.166, 1.387], [3.922, 2.99, 9.574], [4.724, 4.596, 1.34], [4.242, 7.235, 6.864], [9.795, 3.794, 2.537], [2.279, 0.722, 9.041], [8.95, 2.789, 8.348], [5.325, 9.868, 6.131], [7.641, 0.807, 6.908], [8.485, 2.843, 0.403], [0.651, 7.579, 2.68], [2.684, 4.568, 5.739]], "Si": [[6.179, 0.304, 7.248], [8.106, 3.582, 9.413], [0.693, 6.654, 4.109], [5.11, 2.987, 8.455], [3.997, 7.895, 3.422], [0.78, 10.166, 1.17], [7.888, 0.471, 3.631], [8.675, 7.687, 5.73], [3.905, 1.229, 1.901], [5.657, 5.741, 0.552], [5.333, 3.529, 2.543], [1.893, 3.192, 5.988]]}}, "structure_relaxed_by_dft": {"cubic_cell_side_angstrom": 10.425, "positions_angstrom": {"Al": [[2.023, 2.089, 10.16], [9.395, 8.365, 2.667], [0.96, 5.435, 9.686], [5.863, 8.093, 6.83], [1.652, 7.274, 1.174], [4.978, 10.203, 4.377], [10.053, 10.351, 5.824], [8.268, 3.208, 2.149], [2.803, 8.124, 6.173], [0.605, 4.052, 3.626], [3.348, 5.037, 4.214], [1.925, 0.901, 3.998], [9.015, 1.031, 0.664], [0.206, 5.318, 6.644], [4.61, 8.747, 0.723], [6.794, 8.322, 2.115], [1.796, 0.543, 7.241], [8.898, 1.127, 8.053], [4.863, 5.824, 7.828], [8.662, 6.412, 0.371], [7.417, 9.209, 9.628], [2.64, 9.4, 9.244], [3.349, 4.487, 10.408], [8.109, 6.424, 8.2]], "O": [[7.186, 5.351, 0.545], [1.496, 8.976, 0.254], [8.237, 1.376, 2.273], [0.007, 6.391, 0.421], [9.357, 8.907, 6.459], [6.86, 3.891, 2.852], [0.927, 5.973, 8.064], [5.53, 7.173, 1.281], [0.414, 1.152, 0.376], [2.329, 9.227, 7.474], [8.732, 5.113, 9.205], [6.405, 9.324, 8.162], [9.662, 9.665, 1.38], [6.445, 6.591, 7.768], [5.36, 8.823, 3.147], [9.515, 7.516, 4.315], [3.519, 8.873, 4.668], [3.962, 10.343, 1.038], [1.608, 3.796, 9.956], [1.796, 5.415, 3.283], [4.829, 4.149, 7.382], [4.271, 3.681, 3.706], [6.454, 9.307, 0.653], [3.197, 7.944, 2.004], [1.547, 7.229, 5.348], [9.022, 6.348, 6.688], [0.505, 3.587, 6.683], [4.004, 8.448, 9.579], [2.661, 1.95, 6.634], [8.249, 7.319, 1.836], [5.289, 2.075, 1.841], [8.252, 7.647, 9.481], [4.728, 5.612, 9.614], [6.411, 0.776, 4.141], [9.177, 0.681, 4.555], [5.26, 1.447, 7.905], [4.292, 6.456, 3.996], [6.51, 3.389, 9.189], [7.918, 9.319, 3.167], [10.416, 5.281, 4.804], [2.424, 6.003, 0.224], [1.343, 0.038, 5.399], [1.355, 0.029, 2.616], [0.004, 0.679, 7.392], [1.481, 2.659, 4.366], [7.089, 7.85, 5.574], [3.695, 0.841, 3.558], [8.404, 0.275, 9.582], [2.694, 2.174, 1.394], [3.91, 2.978, 9.585], [4.723, 4.593, 1.347], [4.234, 7.232, 6.857], [9.806, 3.778, 2.532], [2.276, 0.716, 9.045], [8.937, 2.789, 8.335], [5.314, 9.861, 6.131], [7.634, 0.801, 6.906], [8.479, 2.842, 0.401], [0.647, 7.571, 2.666], [2.681, 4.576, 5.743]], "Si": [[6.171, 0.298, 7.25], [8.095, 3.581, 9.406], [0.696, 6.655, 4.102], [5.097, 2.979, 8.461], [3.992, 7.896, 3.417], [0.781, 10.164, 1.171], [7.887, 0.472, 3.633], [8.671, 7.681, 5.719], [3.905, 1.235, 1.906], [5.649, 5.74, 0.553], [5.34, 3.532, 2.552], [1.897, 3.192, 5.998]]}}, "run_times": ["melt and quench on the learned potential PET-MAD-S 1.6, 4 runs (96 to 101 atoms): 2,805 to 3,543 s each on 4 vCPUs (Intel Xeon).", "r²SCAN+rVV10 relaxation in VASP, 6 runs (96 to 104 atoms): 166 to 323 s each on 16 vCPUs (AMD EPYC, Intel Xeon).", "r²SCAN response to a field in VASP, 4 runs (96 to 104 atoms): 669 to 957 s each on 16 vCPUs (AMD EPYC, Intel Xeon).", "r²SCAN+rVV10 force constants in VASP, 4 runs (96 to 104 atoms): 346 to 507 s each on 16 vCPUs (AMD EPYC).", "r²SCAN+rVV10 elastic constants in VASP, 6 runs (96 to 104 atoms): 519 to 802 s each on 16 vCPUs (AMD EPYC, Intel Xeon).", "HSE06 levels in VASP, 4 runs (96 to 104 atoms): 107 to 150 s each on 16 vCPUs (AMD EPYC, Intel Xeon).", "r²SCAN optical spectrum in VASP, 4 runs (96 to 104 atoms): 304 to 625 s each on 16 vCPUs (AMD EPYC, Intel Xeon).", "r²SCAN response to a field in VASP (again, by damped steps, as the Born charges had missed their sum rule) (101 atoms): 939 s on 16 vCPUs (Intel Xeon).", "melt and quench on the learned potential PET-MAD-S 1.6 (with VASP's single points, to correct its pressure), 2 runs (104 atoms): 7,001 to 7,084 s each on 4 vCPUs (AMD EPYC)."]}